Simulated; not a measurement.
{"formula": "In15Sn4Bi", "space_group": "P4/mmm", "property": "optical response and colour of a metal", "method": {"name": "r²SCAN", "program": "dft", "known_error": "In our tests on 21 metals, its reflectance near 633 nm missed the measured one by 4 percentage points in the median, but by 19 to 28 in copper, TiN and AuAl₂, and in an earlier test by 38 in VN."}, "notes": ["The spectrum is that of independent particles, without local fields or spin–orbit coupling. The free electrons' damping isn't calculated, but taken as 0.1 eV. The transitions between bands are smeared by 0.1 eV, and their lifetimes, which would smooth peaks and dips, are left out.", "A reflectance is a flat surface's at normal incidence, and the colour is that of its mirror reflection in daylight. They and ε are means over polarisations. The film is free-standing and has that mean ε, and the sunlight is AM1.5G. The sphere is far smaller than the wavelength, and a value for a range is a mean over photon energy.", "The lowest plasmon is taken as the first energy at which ε₁ rises through zero with an ε₂ under 2, or under 5 if that zero is sharp. The strongest peak of energy loss can lie far higher. Over 8 eV ε₁ often grazes zero, so the plasmon can be many eV wide, and another zero could have counted. Its energy hasn't been tested against measurement.", "The remaining notes are on the crystal's structure and ground state.", "r²SCAN puts grey tin, the reference for Sn, about 0.1 eV per atom too far below white tin, the metal (against the real difference in Mehl et al., arXiv:2010.07168). So a metal's formation energy can be about 0.1 eV too high for each Sn atom, as our fit to measured intermetallics also finds, with a wide scatter. That changes its energy above the hull only where elemental Sn is a competing phase."], "values": {"unscreened_plasma_energy_of_free_electrons_eV": 8.1, "polarisation_of_plasmon_and_onset": "none, as they are those of the mean ε", "lowest_plasmon_eV": 11.46, "interband_onset_eV": null, "reflectance_percent": {"450 nm": 87, "550 nm": 86, "633 nm": 85, "650 nm": 85}, "permittivity_at_633_nm": {"ε1": -36, "ε2": 23}, "interband_ε2": {"0.5 eV": 104, "0.75 eV": 84, "1 eV": 55, "1.25 eV": 36, "1.5 eV": 27, "2 eV": 21, "3 eV": 6.5, "5 eV": 1.3}, "plasmonic_quality_−ε1/ε2_at_633_nm": 1.6, "colour_CIELAB": {"L*": 94, "a*": 0, "b*": 0, "C*": 1}, "sunlight_absorbed_by_an_opaque_piece_percent": 12, "daylight_through_a_10_nm_film_percent": 13, "width_of_hyperbolic_range_eV": 0.0, "absorption_of_a_small_sphere_in_water_um2_per_um3": {"400 to 700 nm": 4.8, "700 to 1350 nm": 1.2}, "mean_interband_ε2_from_800_to_2500_nm": 59}, "structure": {"cell": {"a": 4.977, "c": 21.74}, "sites": [["In", "1a", 0, 0, 0], ["In", "2e", 0, 0.5, 0.5], ["In", "2g", 0, 0, 0.2022], ["In", "2g", 0, 0, 0.4006], ["In", "4i", 0, 0.5, 0.1039], ["In", "4i", 0, 0.5, 0.3021], ["Sn", "2h", 0.5, 0.5, 0.2043], ["Sn", "2h", 0.5, 0.5, 0.4012], ["Bi", "1c", 0.5, 0.5, 0]], "relaxed_in": "r²SCAN", "starting_structure": "a calculated one from the Alexandria database"}, "ground_state": {"method": "r²SCAN", "program": "dft", "energy_above_hull_meV_per_atom": 79, "magnetic_order": "none"}, "notes_on_the_results": {"notes": ["With the transitions between bands, the lowest plasmon lies at 11.46 eV, where the mean ε₁ rises through zero and ε₂, with the free electrons' part, is 0.14.", "The mean ε₂ of the transitions between bands is already over 1 at 0.3 eV, the lowest energy that is looked at, so no onset is given. A clear window, in which it stays under 1 just above the plasmon, is looked for only where the plasmon lies under 5 eV.", "At 633 nm, depending on the polarisation, it reflects 86% across c and 82% along c, a contrast of 4 points.", "The absorption of a small sphere of it in water has no strong, clear peak between 0.5 and 5 eV, but rises to 69 μm² per μm³ by 5 eV. The sphere's plasmon needs ε₁ near −3.5 and a small ε₂."]}, "run_times": {"this_property": ["r²SCAN single point with independent-particle optics (20 atoms, 128 k-points, 64-point k-mesh for the optics, 284 bands, k·p interpolation between the k-points): 13 min on 4 vCPUs (Intel Xeon)."]}}